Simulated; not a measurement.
{"material": "amorphous Ti₀.₈Sc₀.₂O₁.₆₃N₀.₁₈ on Si₃Ge", "family": "amorphous insulators on silicon, germanium and other cubic channels", "design": {"channel": "Si3Ge", "host": "Ti", "guest": "Sc", "share": 0.2, "nitrogen": 0.1}, "what": "one periodic stack of amorphous Ti₀.₈Sc₀.₂O₁.₆₃N₀.₁₈ and Si₃Ge(001), with two interfaces", "formula": "Sc9Ti35Ge24N9O86Si64", "method": "A stack is periodic, with two abrupt interfaces on Si₃Ge(001), and has no native oxide, interlayer, hydrogen or fixed charge. The insulator has just enough extra anions to take the electrons of the faces' cut bonds. The channel is an unstrained, ordered cell of eight atoms, and not a random alloy. The insulator was melted and quenched between the faces by the learned potential PET-MAD, with every mass set to 25 u, under restraints that keep the channel whole, its back bonds free of anions, the anions apart and the film unpolarised. Then r²SCAN relaxed it for up to about eight steps at one k-point, with the channel's inner planes held, and lined up the two sides by the potentials at their atoms. The insulator's edges are medians over 6 cells of the glass alone, which PET-MAD quenched and r²SCAN relaxed. They are from PBE0 with 1/ε∞ of exact exchange, in one snapshot of PET-MAD's zero-point and 300 K vibrations. The channel's edges are HSE06's at r²SCAN's lattice, with the valence edge raised as spin–orbit coupling raises r²SCAN's. The code is our DFT code, but for the channel's lattice and spin–orbit shift and the glass's ε∞, which are VASP's.", "check_against_measurements": {"summary": "This method failed its check, against internal photoemission from one group on 12 channels and photoemission from seven groups on silicon. Between channels, a change in the insulator's conduction edge over the channel's valence edge was 0.68 eV off (root mean square), where 0.5 was allowed and predicting no change gives 0.70. A change of insulator was 0.69 eV off for electrons, against 0.64, and 0.87 for holes, against 0.92. Without silica, both were about twice as far off as predicting no change. Against internal photoemission, the conduction edges of insulators other than silica lay 0.5 eV too low on silicon, on average, and 0.5 eV too high on germanium. Barriers for holes were 0.7 eV too high on average, and Al₂O₃'s and HfO₂'s on silicon 0.9 to 2.3 eV too high. Nine of the alloy channels weren't compared, SiGe among them. The channel's gap, which the barrier for electrons subtracts, is unchecked, as are the density, the permittivity and the bonds.", "properties": {}}, "caveats": ["The potential feels no long-range field, and it sets where the ions near the interface end up, and so the interface's dipole. Melting eight pairs again in r²SCAN moved their mean barriers by up to 0.7 eV, and the standard errors leave that out.", "A stack has a gap if r²SCAN gives it over 0.3 eV at its one k-point. The others are averaged in, and the mean is unsound if they are the majority.", "By our own rule, a cell is partly crystallised if its cations' strongest Bragg peak is over half a perfect crystal's. Glassy ones have 0.15 to 0.4 of it, and some lie between.", "The hybrid's gaps of these glasses can miss those of real films by about 2 eV either way. Silica's is 9.9 eV against a measured 8.9 (Afanas'ev and Stesmans, 2000)."], "against_photoemission": "This very pair wasn't compared. In the check's TiO₂ on Si, the barrier for holes is 1.13 eV above one group's measured value. Nitrogen moves the valence edge, and this design may miss by another amount.", "this_stack": {"electron_barrier_ev": null, "hole_barrier_ev": null, "r2scan_gap_at_one_k_point_ev": 0.051}, "mean_of_all_stacks": {"electron_barrier_ev": null, "hole_barrier_ev": null, "percent_with_a_gap": 30.0}, "partly_crystallised": false, "strongest_bragg_peak_of_the_cations": 0.301, "mean_atom_of_the_channel_faces": {"bonds_to_insulator_anions": 2.062, "bonds_to_insulator_cations": 0.062, "bonds_along_the_face": 0.0, "share_with_under_four_bonds": 0.0}, "largest_force_left_ev_angstrom": 0.091, "quench_ps": 13.8, "structure_from_learned_potential": {"lattice_angstrom": [[10.99, 0.0, 0.0], [0.0, 10.99, 0.0], [0.0, 0.0, 31.447]], "sites_fractional": [["Si", 0.0098, 0.0137, 0.4369], ["Si", 0.2113, 0.2187, 0.4382], ["Si", 0.9611, 0.4825, 0.4389], ["Si", 0.2788, 0.7644, 0.4409], ["Si", 0.4515, 0.9835, 0.4424], ["Si", 0.7725, 0.2623, 0.4405], ["Si", 0.5241, 0.5316, 0.4394], ["Si", 0.741, 0.7257, 0.4398], ["Ge", 0.1157, 0.3757, 0.3975], ["Si", 0.3632, 0.1223, 0.3942], ["Ge", 0.1213, 0.8617, 0.3975], ["Si", 0.3812, 0.6304, 0.3942], ["Ge", 0.6185, 0.3675, 0.399], ["Si", 0.8762, 0.1276, 0.3932], ["Ge", 0.6191, 0.8807, 0.4016], ["Si", 0.8692, 0.6221, 0.3915], ["Si", 0.9991, 0.2512, 0.3495], ["Ge", 0.2427, 0.9939, 0.3501], ["Si", 0.9974, 0.7463, 0.3502], ["Ge", 0.2508, 0.5002, 0.3522], ["Si", 0.4944, 0.2468, 0.3519], ["Ge", 0.7471, 0.9981, 0.3519], ["Si", 0.5045, 0.7544, 0.351], ["Ge", 0.7424, 0.4933, 0.3498], ["Si", 0.1236, 0.1264, 0.3058], ["Si", 0.3764, 0.3736, 0.3058], ["Si", 0.1236, 0.6264, 0.3058], ["Si", 0.3764, 0.8736, 0.3058], ["Si", 0.6236, 0.1264, 0.3058], ["Si", 0.8764, 0.3736, 0.3058], ["Si", 0.6236, 0.6264, 0.3058], ["Si", 0.8764, 0.8736, 0.3058], ["Si", 0.9986, 0.0014, 0.2631], ["Si", 0.2514, 0.2486, 0.2631], ["Si", 0.9986, 0.5014, 0.2631], ["Si", 0.2514, 0.7486, 0.2631], ["Si", 0.4986, 0.0014, 0.2631], ["Si", 0.7514, 0.2486, 0.2631], ["Si", 0.4986, 0.5014, 0.2631], ["Si", 0.7514, 0.7486, 0.2631], ["Ge", 0.1236, 0.3736, 0.2194], ["Si", 0.3764, 0.1264, 0.2194], ["Ge", 0.1236, 0.8736, 0.2194], ["Si", 0.3764, 0.6264, 0.2194], ["Ge", 0.6236, 0.3736, 0.2194], ["Si", 0.8764, 0.1264, 0.2194], ["Ge", 0.6236, 0.8736, 0.2194], ["Si", 0.8764, 0.6264, 0.2194], ["Si", 0.9986, 0.2486, 0.1747], ["Ge", 0.2514, 0.0014, 0.1747], ["Si", 0.9986, 0.7486, 0.1747], ["Ge", 0.2514, 0.5014, 0.1747], ["Si", 0.4986, 0.2486, 0.1747], ["Ge", 0.7514, 0.0014, 0.1747], ["Si", 0.4986, 0.7486, 0.1747], ["Ge", 0.7514, 0.5014, 0.1747], ["Si", 0.1236, 0.1264, 0.1311], ["Si", 0.3764, 0.3736, 0.1311], ["Si", 0.1236, 0.6264, 0.1311], ["Si", 0.3764, 0.8736, 0.1311], ["Si", 0.6236, 0.1264, 0.1311], ["Si", 0.8764, 0.3736, 0.1311], ["Si", 0.6236, 0.6264, 0.1311], ["Si", 0.8764, 0.8736, 0.1311], ["Si", 0.0042, 0.993, 0.0894], ["Si", 0.2517, 0.2498, 0.0902], ["Si", 0.0012, 0.4997, 0.0881], ["Si", 0.2584, 0.7424, 0.0875], ["Si", 0.5025, 0.9991, 0.0865], ["Si", 0.7541, 0.2449, 0.0876], ["Si", 0.5031, 0.4976, 0.0899], ["Si", 0.748, 0.7548, 0.0885], ["Ge", 0.1285, 0.3716, 0.0454], ["Si", 0.3791, 0.1332, 0.0471], ["Ge", 0.131, 0.8684, 0.0449], ["Si", 0.403, 0.6338, 0.0459], ["Ge", 0.6252, 0.3707, 0.0455], ["Si", 0.8828, 0.1167, 0.0468], ["Ge", 0.629, 0.8759, 0.0399], ["Si", 0.8786, 0.6329, 0.0483], ["Si", 0.017, 0.2257, 0.0055], ["Ge", 0.2333, 0.0279, 0.0041], ["Si", 0.9884, 0.7601, 0.0028], ["Ge", 0.2897, 0.4823, 0.007], ["Si", 0.4897, 0.2609, 0.0013], ["Ge", 0.783, 0.9872, 0.9929], ["Si", 0.5305, 0.7439, 0.9895], ["Ge", 0.7362, 0.5254, 0.0049], ["O", 0.5789, 0.8262, 0.945], ["Ti", 0.7918, 0.1547, 0.8002], ["O", 0.5222, 0.0975, 0.6742], ["O", 0.6795, 0.9393, 0.533], ["N", 0.5848, 0.1514, 0.5848], ["O", 0.7625, 0.0742, 0.6485], ["Sc", 0.0865, 0.3321, 0.8588], ["Ti", 0.3542, 0.8425, 0.6145], ["N", 0.121, 0.4959, 0.7929], ["O", 0.3907, 0.7798, 0.9759], ["O", 0.9281, 0.334, 0.8126], ["O", 0.2178, 0.2549, 0.8162], ["O", 0.6454, 0.4124, 0.5691], ["O", 0.6402, 0.6199, 0.4525], ["Ti", 0.3151, 0.1829, 0.8546], ["O", 0.2489, 0.5184, 0.9536], ["Ti", 0.2047, 0.6535, 0.536], ["Ti", 0.3689, 0.4256, 0.9142], ["O", 0.0977, 0.8588, 0.8038], ["O", 0.1222, 0.698, 0.7305], ["O", 0.0973, 0.2993, 0.7274], ["Sc", 0.6777, 0.546, 0.9089], ["Ti", 0.2064, 0.1261, 0.6235], ["O", 0.0371, 0.72, 0.8794], ["N", 0.2873, 0.996, 0.9499], ["O", 0.4339, 0.3069, 0.5384], ["N", 0.6252, 0.6495, 0.7085], ["O", 0.8329, 0.1628, 0.7457], ["O", 0.8584, 0.6716, 0.7062], ["O", 0.4704, 0.5005, 0.4874], ["O", 0.8048, 0.5, 0.9542], ["N", 0.7659, 0.0246, 0.9356], ["O", 0.7026, 0.753, 0.78], ["O", 0.9186, 0.2981, 0.9764], ["Ti", 0.7625, 0.5407, 0.7068], ["O", 0.5245, 0.0015, 0.8936], ["Sc", 0.5197, 0.3001, 0.7844], ["O", 0.7676, 0.4623, 0.6549], ["O", 0.6971, 0.7065, 0.6229], ["O", 0.9471, 0.2158, 0.894], ["Ti", 0.2658, 0.3341, 0.5369], ["O", 0.7403, 0.5443, 0.845], ["Ti", 0.518, 0.3025, 0.5869], ["O", 0.8664, 0.539, 0.5655], ["Ti", 0.601, 0.0397, 0.6276], ["O", 0.4308, 0.4666, 0.7917], ["O", 0.4438, 0.6722, 0.6499], ["O", 0.8507, 0.8917, 0.8692], ["Ti", 0.6604, 0.7938, 0.5731], ["O", 0.6642, 0.8914, 0.6968], ["O", 0.0223, 0.9696, 0.9122], ["O", 0.3709, 0.2427, 0.7453], ["O", 0.7168, 0.3407, 0.9056], ["O", 0.1374, 0.0542, 0.7512], ["Ti", 0.0845, 0.6807, 0.7873], ["O", 0.3742, 0.6651, 0.737], ["O", 0.8676, 0.3725, 0.4526], ["Ti", 0.2546, 0.6873, 0.697], ["Ti", 0.6804, 0.8878, 0.9027], ["Sc", 0.5985, 0.1849, 0.9042], ["O", 0.8175, 0.7521, 0.4847], ["O", 0.2466, 0.6809, 0.817], ["Sc", 0.2714, 0.8628, 0.8337], ["O", 0.6308, 0.85, 0.8485], ["O", 0.7298, 0.2022, 0.4849], ["Ti", 0.8926, 0.1234, 0.6128], ["Ti", 0.3964, 0.5104, 0.6455], ["O", 0.1143, 0.112, 0.4514], ["Ti", 0.7736, 0.4406, 0.801], ["Ti", 0.8734, 0.0616, 0.8871], ["Ti", 0.8449, 0.9213, 0.5247], ["O", 0.0452, 0.1012, 0.6344], ["N", 0.5381, 0.8803, 0.6131], ["O", 0.4975, 0.5189, 0.9084], ["Sc", 0.6905, 0.0824, 0.7166], ["O", 0.4885, 0.0729, 0.4812], ["Ti", 0.5931, 0.7575, 0.662], ["O", 0.8329, 0.7906, 0.5621], ["Ti", 0.2127, 0.1879, 0.7322], ["Ti", 0.7688, 0.794, 0.7321], ["Ti", 0.8745, 0.3529, 0.9242], ["Ti", 0.0151, 0.3934, 0.7655], ["Ti", 0.0097, 0.9777, 0.778], ["O", 0.8714, 0.2842, 0.601], ["N", 0.1137, 0.1305, 0.9806], ["O", 0.8916, 0.8582, 0.9813], ["O", 0.9809, 0.5538, 0.484], ["Ti", 0.5502, 0.9934, 0.8266], ["O", 0.6589, 0.0495, 0.7815], ["O", 0.6177, 0.6216, 0.98], ["O", 0.2109, 0.4878, 0.544], ["O", 0.3006, 0.7429, 0.5733], ["N", 0.3695, 0.8694, 0.4599], ["Ti", 0.5033, 0.5598, 0.7401], ["O", 0.772, 0.724, 0.9068], ["O", 0.429, 0.2758, 0.8949], ["Sc", 0.787, 0.7311, 0.8347], ["O", 0.5645, 0.1868, 0.9665], ["O", 0.4309, 0.5052, 0.5859], ["O", 0.4732, 0.1623, 0.8267], ["O", 0.8737, 0.4646, 0.7482], ["O", 0.2687, 0.8237, 0.6647], ["O", 0.2295, 0.6806, 0.4809], ["O", 0.9295, 0.6705, 0.8008], ["O", 0.9981, 0.451, 0.9006], ["O", 0.8899, 0.9082, 0.7473], ["O", 0.9398, 0.9695, 0.48], ["O", 0.2376, 0.2787, 0.4849], ["Ti", 0.5306, 0.5233, 0.5407], ["O", 0.0363, 0.6985, 0.9587], ["O", 0.653, 0.4768, 0.7608], ["Ti", 0.4566, 0.2498, 0.6934], ["O", 0.2148, 0.2403, 0.582], ["O", 0.2738, 0.171, 0.6768], ["Ti", 0.914, 0.6501, 0.5253], ["O", 0.2909, 0.9954, 0.6054], ["N", 0.2463, 0.4698, 0.8723], ["O", 0.3287, 0.8004, 0.8894], ["O", 0.4221, 0.9236, 0.806], ["O", 0.394, 0.3647, 0.9812], ["O", 0.4605, 0.4467, 0.6996], ["Ti", 0.9472, 0.808, 0.9124], ["Sc", 0.6144, 0.1107, 0.5185], ["Sc", 0.1228, 0.5819, 0.9116], ["O", 0.8869, 0.0387, 0.5645], ["O", 0.6927, 0.2979, 0.812], ["O", 0.5899, 0.6744, 0.5436], ["O", 0.247, 0.543, 0.663], ["O", 0.25, 0.0323, 0.8642], ["O", 0.1946, 0.2315, 0.8994], ["Ti", 0.4053, 0.8866, 0.9274], ["O", 0.4367, 0.3236, 0.6377], ["O", 0.7256, 0.1028, 0.8591], ["Ti", 0.2785, 0.5174, 0.8163], ["Ti", 0.7953, 0.4298, 0.5992], ["Ti", 0.1581, 0.0759, 0.9221], ["O", 0.9355, 0.0732, 0.8202], ["O", 0.053, 0.7117, 0.5457], ["O", 0.5938, 0.2487, 0.7263]]}, "structure_after_r2scan": {"lattice_angstrom": [[10.99, 0.0, 0.0], [0.0, 10.99, 0.0], [0.0, 0.0, 31.447]], "sites_fractional": [["Si", 0.0141, 0.0219, 0.436], ["Si", 0.2196, 0.2229, 0.4376], ["Si", 0.9589, 0.4847, 0.4369], ["Si", 0.2777, 0.7671, 0.4352], ["Si", 0.4576, 0.983, 0.4371], ["Si", 0.772, 0.2626, 0.4384], ["Si", 0.5249, 0.5296, 0.437], ["Si", 0.7396, 0.7252, 0.4367], ["Ge", 0.1182, 0.3787, 0.3981], ["Si", 0.3647, 0.1256, 0.3922], ["Ge", 0.118, 0.8671, 0.3962], ["Si", 0.382, 0.6281, 0.3923], ["Ge", 0.6178, 0.3663, 0.3976], ["Si", 0.878, 0.13, 0.3924], ["Ge", 0.6231, 0.88, 0.3993], ["Si", 0.8696, 0.6235, 0.3897], ["Si", 0.0013, 0.2533, 0.3494], ["Ge", 0.2433, 0.9957, 0.3492], ["Si", 0.9977, 0.7477, 0.3491], ["Ge", 0.251, 0.4998, 0.351], ["Si", 0.4947, 0.2471, 0.3503], ["Ge", 0.7502, 0.9999, 0.3507], ["Si", 0.5055, 0.7537, 0.3501], ["Ge", 0.7427, 0.4935, 0.349], ["Si", 0.1236, 0.1264, 0.3058], ["Si", 0.3764, 0.3736, 0.3058], ["Si", 0.1236, 0.6264, 0.3058], ["Si", 0.3764, 0.8736, 0.3058], ["Si", 0.6236, 0.1264, 0.3058], ["Si", 0.8764, 0.3736, 0.3058], ["Si", 0.6236, 0.6264, 0.3058], ["Si", 0.8764, 0.8736, 0.3058], ["Si", 0.9986, 0.0014, 0.2631], ["Si", 0.2514, 0.2486, 0.2631], ["Si", 0.9986, 0.5014, 0.2631], ["Si", 0.2514, 0.7486, 0.2631], ["Si", 0.4986, 0.0014, 0.2631], ["Si", 0.7514, 0.2486, 0.2631], ["Si", 0.4986, 0.5014, 0.2631], ["Si", 0.7514, 0.7486, 0.2631], ["Ge", 0.1236, 0.3736, 0.2194], ["Si", 0.3764, 0.1264, 0.2194], ["Ge", 0.1236, 0.8736, 0.2194], ["Si", 0.3764, 0.6264, 0.2194], ["Ge", 0.6236, 0.3736, 0.2194], ["Si", 0.8764, 0.1264, 0.2194], ["Ge", 0.6236, 0.8736, 0.2194], ["Si", 0.8764, 0.6264, 0.2194], ["Si", 0.9986, 0.2486, 0.1747], ["Ge", 0.2514, 0.0014, 0.1747], ["Si", 0.9986, 0.7486, 0.1747], ["Ge", 0.2514, 0.5014, 0.1747], ["Si", 0.4986, 0.2486, 0.1747], ["Ge", 0.7514, 0.0014, 0.1747], ["Si", 0.4986, 0.7486, 0.1747], ["Ge", 0.7514, 0.5014, 0.1747], ["Si", 0.1236, 0.1264, 0.1311], ["Si", 0.3764, 0.3736, 0.1311], ["Si", 0.1236, 0.6264, 0.1311], ["Si", 0.3764, 0.8736, 0.1311], ["Si", 0.6236, 0.1264, 0.1311], ["Si", 0.8764, 0.3736, 0.1311], ["Si", 0.6236, 0.6264, 0.1311], ["Si", 0.8764, 0.8736, 0.1311], ["Si", 0.0042, 0.9927, 0.0889], ["Si", 0.25, 0.2519, 0.0893], ["Si", 0.0002, 0.5007, 0.0879], ["Si", 0.2579, 0.7434, 0.087], ["Si", 0.5009, 0.0011, 0.0858], ["Si", 0.7525, 0.2463, 0.0873], ["Si", 0.5025, 0.4981, 0.0891], ["Si", 0.7463, 0.7566, 0.0881], ["Ge", 0.1261, 0.3746, 0.0435], ["Si", 0.3781, 0.1366, 0.0453], ["Ge", 0.1316, 0.8695, 0.043], ["Si", 0.4007, 0.634, 0.0444], ["Ge", 0.6247, 0.3719, 0.0432], ["Si", 0.8826, 0.1187, 0.0467], ["Ge", 0.6253, 0.8767, 0.038], ["Si", 0.877, 0.6346, 0.0476], ["Si", 0.0133, 0.2284, 0.0047], ["Ge", 0.2315, 0.0319, 0.0028], ["Si", 0.9849, 0.7627, 0.0021], ["Ge", 0.2857, 0.4866, 0.0054], ["Si", 0.485, 0.2669, 0.9985], ["Ge", 0.7822, 0.9884, 0.9939], ["Si", 0.5228, 0.7429, 0.989], ["Ge", 0.7322, 0.5321, 0.0041], ["O", 0.5743, 0.8304, 0.9435], ["Ti", 0.7889, 0.1678, 0.8013], ["O", 0.5236, 0.1038, 0.6731], ["O", 0.6733, 0.9458, 0.5291], ["N", 0.6118, 0.1521, 0.5871], ["O", 0.7724, 0.0834, 0.6505], ["Sc", 0.076, 0.3348, 0.86], ["Ti", 0.3549, 0.8601, 0.605], ["N", 0.1107, 0.5129, 0.7889], ["O", 0.3856, 0.7773, 0.971], ["O", 0.9218, 0.3414, 0.8121], ["O", 0.2102, 0.2727, 0.8163], ["O", 0.6491, 0.4251, 0.5702], ["O", 0.6382, 0.6205, 0.4496], ["Ti", 0.3059, 0.1934, 0.8536], ["O", 0.2438, 0.526, 0.9518], ["Ti", 0.2052, 0.6611, 0.5301], ["Ti", 0.3632, 0.4408, 0.9123], ["O", 0.1009, 0.8761, 0.7964], ["O", 0.1166, 0.7122, 0.7239], ["O", 0.0956, 0.3223, 0.7233], ["Sc", 0.6737, 0.5577, 0.9086], ["Ti", 0.2079, 0.1442, 0.6162], ["O", 0.0302, 0.7277, 0.8778], ["N", 0.2847, 0.0005, 0.9475], ["O", 0.4646, 0.2776, 0.5345], ["N", 0.6175, 0.6556, 0.7051], ["O", 0.8261, 0.1851, 0.7462], ["O", 0.8543, 0.6829, 0.7042], ["O", 0.4758, 0.4917, 0.4857], ["O", 0.8018, 0.5067, 0.953], ["N", 0.764, 0.0256, 0.9358], ["O", 0.7008, 0.7667, 0.776], ["O", 0.9137, 0.2984, 0.9748], ["Ti", 0.7581, 0.5526, 0.7065], ["O", 0.5216, 0.0076, 0.8913], ["Sc", 0.5071, 0.3047, 0.7837], ["O", 0.7675, 0.4753, 0.6546], ["O", 0.7062, 0.7259, 0.6202], ["O", 0.9394, 0.2231, 0.8923], ["Ti", 0.2971, 0.3518, 0.5333], ["O", 0.7381, 0.5584, 0.8425], ["Ti", 0.5343, 0.2982, 0.5857], ["O", 0.8684, 0.5523, 0.564], ["Ti", 0.6115, 0.0396, 0.6301], ["O", 0.4183, 0.474, 0.7876], ["O", 0.4686, 0.6443, 0.6382], ["O", 0.8458, 0.902, 0.8675], ["Ti", 0.6594, 0.8035, 0.5692], ["O", 0.6591, 0.8997, 0.6908], ["O", 0.0168, 0.9762, 0.9102], ["O", 0.361, 0.244, 0.7424], ["O", 0.7102, 0.3521, 0.903], ["O", 0.1207, 0.0743, 0.7436], ["Ti", 0.0819, 0.697, 0.7816], ["O", 0.3687, 0.6714, 0.7292], ["O", 0.8649, 0.3751, 0.4497], ["Ti", 0.2484, 0.6928, 0.6908], ["Ti", 0.6733, 0.8979, 0.9027], ["Sc", 0.5874, 0.202, 0.8998], ["O", 0.8134, 0.7571, 0.4812], ["O", 0.243, 0.6928, 0.8115], ["Sc", 0.2691, 0.8739, 0.8307], ["O", 0.6298, 0.8586, 0.8465], ["O", 0.7278, 0.2012, 0.4825], ["Ti", 0.8883, 0.1369, 0.6106], ["Ti", 0.3933, 0.5032, 0.6396], ["O", 0.1208, 0.1177, 0.4508], ["Ti", 0.7639, 0.4502, 0.8], ["Ti", 0.8685, 0.0664, 0.8886], ["Ti", 0.8399, 0.9354, 0.5222], ["O", 0.0482, 0.119, 0.6262], ["N", 0.5347, 0.8861, 0.6087], ["O", 0.4925, 0.5309, 0.9042], ["Sc", 0.6936, 0.0931, 0.7177], ["O", 0.4939, 0.0708, 0.4759], ["Ti", 0.592, 0.7601, 0.6575], ["O", 0.8334, 0.8027, 0.5575], ["Ti", 0.2034, 0.203, 0.7247], ["Ti", 0.7659, 0.8081, 0.7283], ["Ti", 0.8672, 0.3605, 0.9242], ["Ti", 0.0084, 0.4016, 0.765], ["Ti", 0.0028, 0.992, 0.7736], ["O", 0.8704, 0.2978, 0.5985], ["N", 0.1099, 0.1333, 0.9787], ["O", 0.8899, 0.8613, 0.9797], ["O", 0.9764, 0.5596, 0.4815], ["Ti", 0.5475, 0.9991, 0.8258], ["O", 0.6588, 0.0583, 0.7811], ["O", 0.6144, 0.6242, 0.9761], ["O", 0.2142, 0.4956, 0.534], ["O", 0.3086, 0.751, 0.5651], ["N", 0.3704, 0.8713, 0.4527], ["Ti", 0.4941, 0.5631, 0.7365], ["O", 0.7699, 0.7322, 0.9046], ["O", 0.42, 0.2911, 0.8912], ["Sc", 0.7829, 0.7456, 0.8323], ["O", 0.555, 0.1969, 0.9613], ["O", 0.4128, 0.476, 0.5764], ["O", 0.4672, 0.1691, 0.8259], ["O", 0.8683, 0.4769, 0.7487], ["O", 0.2903, 0.821, 0.6564], ["O", 0.2237, 0.6856, 0.4748], ["O", 0.9281, 0.7012, 0.7957], ["O", 0.9915, 0.4567, 0.8997], ["O", 0.879, 0.9331, 0.741], ["O", 0.9436, 0.9732, 0.4783], ["O", 0.2629, 0.2832, 0.4829], ["Ti", 0.5315, 0.5252, 0.5391], ["O", 0.031, 0.7029, 0.9572], ["O", 0.6462, 0.4895, 0.759], ["Ti", 0.4545, 0.254, 0.6919], ["O", 0.2321, 0.263, 0.5771], ["O", 0.2694, 0.1864, 0.6702], ["Ti", 0.9144, 0.6611, 0.5223], ["O", 0.2883, 0.0111, 0.5972], ["N", 0.2383, 0.4842, 0.8703], ["O", 0.3287, 0.8078, 0.8851], ["O", 0.4218, 0.9297, 0.8028], ["O", 0.3908, 0.3724, 0.9782], ["O", 0.4513, 0.4482, 0.6971], ["Ti", 0.9398, 0.8133, 0.9118], ["Sc", 0.6022, 0.1248, 0.517], ["Sc", 0.1146, 0.5899, 0.9109], ["O", 0.8766, 0.052, 0.5626], ["O", 0.6814, 0.309, 0.8108], ["O", 0.5851, 0.6786, 0.5428], ["O", 0.2458, 0.5524, 0.6568], ["O", 0.2435, 0.0415, 0.8604], ["O", 0.1886, 0.2368, 0.8984], ["Ti", 0.4012, 0.889, 0.9255], ["O", 0.4482, 0.3235, 0.6354], ["O", 0.7217, 0.1131, 0.8588], ["Ti", 0.2679, 0.5281, 0.8142], ["Ti", 0.7996, 0.4452, 0.5989], ["Ti", 0.153, 0.0806, 0.9219], ["O", 0.9327, 0.0815, 0.817], ["O", 0.0553, 0.7232, 0.5406], ["O", 0.5878, 0.2552, 0.7266]]}, "definitions": "The barrier for holes is the channel's valence edge less the insulator's, and that for electrons is the insulator's conduction edge less the channel's. By our own rule, the glass's valence edge passes over one filled level for every 20 anions, which in oxides usually puts it 0.2 to 0.7 eV under the highest, and with nitrogen can put it further. Its conduction edge passes over up to as many empty levels that are spread over fewer than ten atoms.", "notes_on_the_results": {"why_null": "Most of this design's stacks have no gap, so charge can cross their interfaces and pin the line-up. The mean barriers are left null, as are those of each stack with no gap."}, "run_times": ["r²SCAN and HSE06 on the channel's crystal in our DFT code (8 atoms): 120 s on 16 vCPUs (Intel Xeon).", "melt, quench and vibrations of the glass with PET-MAD, 6 runs (112 atoms): 1,209 to 1,561 s each on 4 vCPUs (Intel Xeon).", "r²SCAN relaxation of the glass in our DFT code, 6 runs (112 atoms): 250 to 831 s each on 16 vCPUs (AMD EPYC, Intel Xeon).", "levels of the glass in our DFT code, once with HSE06 and twice with dielectric-dependent PBE0, 6 runs (112 atoms): 545 to 1,407 s each on 16 vCPUs (AMD EPYC, Intel Xeon).", "melt and quench of the insulator on the channel with PET-MAD, 10 runs (227 atoms): 478 to 1,334 s each on 16 vCPUs (AMD EPYC, Intel Xeon).", "r²SCAN relaxation of the stack in our DFT code, 10 runs (227 atoms): 184 to 626 s each on 16 vCPUs (AMD EPYC, Intel Xeon)."]}